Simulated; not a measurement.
{"material": "amorphous SiO₂/largely crystalline HfO₂ with an oxide layer of 50% Tl and 50% Y", "family": "dipole layers between amorphous silica and largely crystalline hafnia", "design": {"dopant": "Y", "codopant": "Tl", "share": 50}, "added_cations_1e14_per_cm2": {"Tl": 3.63, "Y": 3.63}, "method": "Learned potentials made this structure. NEP89 quenched the two films, and PET-MAD relaxed them, and then, with every mass set to 25 u, melted the middle of the stack at 5000 K, held it at 3200 K for 4.5 ps, cooled it to 1400 K in 9 ps and then to 100 K, and relaxed it. r²SCAN at 500 eV (PAW, Γ point, dipole correction) then relaxed it for up to 12 steps, towards 0.12 eV/Å. Atoms tagged 0 stayed where the potentials put them, and those tagged 2 moved as one body. The undoped stacks' and crystalline oxides' values were calculated beforehand in the DFT code, with the same PAW files. A threshold shift is the vacuum step of a blank, which is the same stack with a layer of HfO₂, less this stack's.", "check_against_measurements": "This method missed its check: for six elements, differences between mean shifts were 0.32 V off, where 0.25 was allowed and predicting no change gives 0.44. That supports a large change's direction, and not its size. The other quantities are unchecked. No measured shift was compared for Tl. Measured with Y alone, in other stacks: −0.14 V for 0.1 nm of its oxide, and −0.22 V for 0.7 nm (Zheng et al., IEEE Transactions on Electron Devices, 2022).", "limits": "There is no silicon channel, gate metal or fixed charge, and the layer was put at the interface by hand. The potentials have no explicit long-range electrostatics. PET-MAD's energies favour large dipoles more than r²SCAN's do, so it probably exaggerates differences between layers. The slab's free faces can set its gap. The melt's height is fixed by an assumed volume for each oxide, which the added thickness mostly repeats.", "note": "This is one small glass. Its step scatters from glass to glass by 0.6 to 1.2 V, depending on the layer, so only the mean of many is a prediction. A state's shares are as the DFT code divides it among the atoms, and another division would give other shares.", "zero_of_the_shifts": "The blank only adds HfO₂ to HfO₂, which should shift nothing, yet its vacuum step lies 0.26 ± 0.05 V from that of the stack with no layer, for an unknown cause. So the zero of these shifts is unsure by about that much, and those from the blank were mostly more negative than the measured ones.", "threshold_shift_of_all_cells_V": {"mean": -0.823, "standard_error": 0.08, "cells": 124, "mean_from_the_stack_with_no_layer": -0.56}, "r2SCAN": {"vacuum_step_hafnia_less_silica_eV": 1.674, "slab_gap_eV": 2.132, "highest_filled_state_shares": {"O": 0.64, "Si": 0.01, "Hf": 0.02, "Y": 0.01, "Tl": 0.32}, "lowest_empty_state_shares": {"O": 0.41, "Si": 0.11, "Hf": 0.0, "Y": 0.0, "Tl": 0.48}, "threshold_shift_V": -2.94, "largest_force_left_eV_per_angstrom": 0.567, "dopants": {"Tl": {"effective_coordination_number": 4.42, "oxygen_bond_angstrom": 2.791, "share_of_its_oxygens_on_Si": 0.67, "share_of_its_oxygens_on_Hf": 0.33}, "Y": {"effective_coordination_number": 4.82, "oxygen_bond_angstrom": 2.231, "share_of_its_oxygens_on_Si": 0.4, "share_of_its_oxygens_on_Hf": 0.53}}, "Si_O_Si_bridges": 44, "oxygens_on_one_Si": 8, "O_O_bonds": 0}, "structure_from_the_learned_potentials": {"cell_angstrom": [10.5, 10.5, 29.0], "elements": "O O Si O O O O O O Si Si O Si Si Si O O O Si O O O Si O O O Si Si O O Si O O O Si O Si O O Si O O O O O Si O Si O Si Si O O Si Si Si O O O O O Si O O O O Si Si O O O O Hf O O Hf Hf O O Hf O O O Hf O O O O O O O O O Hf O O O Hf Hf O O Hf O Hf O O Hf O Hf O Hf O O O Hf O Hf Hf O O O O O Hf Hf O Hf Hf Hf Hf O O O O O O Hf O O O O Hf O O Y Y O Tl O Tl Tl Y O O O Tl O O Y O", "tags": "0111101110000010111110111110000101101110001000100110001101101110110101012112212111112221121122221122211112222121211112222211211211111122112222221111111111111111", "positions_angstrom": [[4.499, 5.243, 8.091], [1.819, 2.939, 10.023], [5.133, 3.748, 11.882], [6.717, 7.35, 12.813], [3.998, 8.686, 12.258], [5.368, 9.921, 7.92], [8.155, 5.413, 13.975], [9.11, 10.488, 10.276], [9.07, 8.824, 12.46], [0.792, 3.009, 8.741], [7.914, 2.068, 6.467], [8.447, 5.785, 8.6], [2.76, 0.124, 5.726], [0.438, 2.083, 5.956], [8.626, 6.494, 10.112], [2.792, 8.955, 5.313], [0.687, 7.477, 12.796], [8.049, 8.096, 10.111], [0.602, 7.555, 16.035], [7.919, 5.626, 11.244], [0.603, 10.139, 13.493], [0.823, 3.657, 5.572], [3.653, 8.157, 10.797], [5.928, 1.115, 9.879], [10.338, 7.482, 17.504], [7.98, 2.152, 11.154], [2.327, 4.153, 11.017], [3.788, 9.513, 8.114], [1.086, 4.467, 8.022], [6.609, 2.054, 5.462], [2.963, 7.455, 6.144], [4.725, 7.037, 10.168], [4.731, 3.863, 5.836], [5.607, 2.188, 12.159], [4.473, 5.512, 9.665], [4.02, 1.155, 5.308], [0.961, 6.688, 11.424], [1.851, 8.563, 16.233], [5.919, 4.753, 12.836], [8.201, 5.135, 7.143], [9.337, 1.757, 5.714], [6.716, 5.608, 6.574], [10.48, 1.585, 11.904], [8.079, 3.522, 7.171], [2.84, 0.066, 7.346], [6.01, 0.874, 8.336], [2.157, 7.51, 10.718], [5.057, 2.26, 5.994], [9.622, 5.495, 6.373], [9.429, 1.593, 10.702], [6.647, 1.275, 11.319], [3.342, 8.028, 7.621], [1.396, 0.926, 5.266], [5.08, 5.308, 6.562], [10.301, 1.151, 13.539], [7.217, 5.837, 12.756], [7.493, 1.018, 7.657], [5.371, 4.344, 10.369], [2.95, 5.191, 9.986], [1.676, 6.366, 6.161], [10.213, 6.68, 10.367], [8.276, 9.365, 11.201], [9.892, 2.594, 9.502], [4.261, 6.503, 5.763], [3.591, 9.438, 9.727], [8.797, 0.904, 13.925], [0.707, 5.04, 6.51], [10.34, 8.695, 13.468], [0.707, 1.94, 7.538], [1.231, 5.087, 11.781], [5.08, 1.998, 7.607], [6.952, 10.21, 11.723], [9.033, 4.667, 22.195], [5.55, 10.173, 19.956], [5.548, 7.51, 19.7], [3.781, 2.08, 23.3], [7.281, 2.081, 23.302], [5.521, 2.2, 19.917], [5.53, 6.03, 23.675], [2.186, 9.004, 18.186], [2.088, 10.139, 20.038], [7.396, 10.227, 18.037], [9.069, 7.466, 19.792], [8.984, 8.92, 18.395], [0.277, 8.804, 21.919], [9.034, 3.225, 23.724], [3.781, 8.803, 21.916], [8.847, 3.941, 16.332], [5.192, 6.531, 15.162], [3.785, 6.081, 21.716], [9.045, 4.919, 20.026], [5.355, 4.105, 16.39], [7.275, 8.802, 21.917], [9.026, 9.916, 22.202], [7.279, 6.083, 21.716], [9.027, 0.781, 23.674], [1.943, 4.936, 20.089], [0.251, 6.23, 19.544], [5.529, 9.919, 22.205], [7.286, 3.553, 21.908], [2.03, 3.222, 23.718], [0.286, 1.014, 19.567], [7.224, 2.49, 18.099], [5.512, 3.658, 18.405], [1.935, 7.448, 19.495], [0.282, 6.084, 21.715], [5.534, 4.669, 22.193], [5.53, 0.784, 23.681], [0.278, 7.326, 23.305], [9.043, 2.119, 19.813], [3.78, 7.327, 23.305], [3.789, 10.211, 18.018], [9.025, 8.471, 23.729], [5.529, 4.98, 20.065], [9.01, 3.608, 18.347], [7.333, 7.677, 17.855], [7.245, 6.398, 19.589], [0.28, 2.08, 23.299], [2.029, 6.027, 23.671], [3.784, 3.551, 21.906], [2.029, 0.781, 23.672], [0.277, 0.832, 21.715], [9.011, 10.122, 20.073], [7.244, 1.059, 19.602], [7.276, 7.327, 23.306], [3.87, 7.591, 17.811], [2.0, 3.59, 18.425], [2.029, 9.914, 22.2], [5.604, 8.953, 17.94], [3.816, 6.44, 19.621], [3.704, 4.989, 18.272], [0.275, 2.407, 17.986], [2.018, 2.133, 19.856], [0.312, 4.888, 18.072], [3.787, 0.832, 21.718], [2.029, 8.47, 23.728], [3.828, 1.023, 19.615], [7.24, 5.023, 18.14], [7.277, 0.833, 21.718], [0.282, 3.552, 21.904], [5.526, 8.474, 23.734], [2.033, 4.666, 22.193], [9.03, 6.029, 23.673], [5.532, 3.227, 23.72], [3.533, 5.712, 16.226], [5.338, 8.317, 14.093], [3.485, 3.64, 12.051], [8.511, 8.911, 7.683], [0.282, 10.011, 18.149], [2.806, 0.611, 12.259], [7.11, 1.311, 15.564], [7.055, 5.352, 15.904], [5.637, 9.308, 16.0], [3.805, 2.43, 18.091], [1.208, 6.142, 15.522], [3.6, 1.78, 15.696], [10.008, 8.197, 14.969], [0.675, 2.241, 14.316], [0.298, 4.063, 15.476], [2.265, 3.806, 16.352]]}, "structure_after_r2SCAN": {"cell_angstrom": [10.5, 10.5, 29.0], "elements": "O O Si O O O O O O Si Si O Si Si Si O O O Si O O O Si O O O Si Si O O Si O O O Si O Si O O Si O O O O O Si O Si O Si Si O O Si Si Si O O O O O Si O O O O Si Si O O O O Hf O O Hf Hf O O Hf O O O Hf O O O O O O O O O Hf O O O Hf Hf O O Hf O Hf O O Hf O Hf O Hf O O O Hf O Hf Hf O O O O O Hf Hf O Hf Hf Hf Hf O O O O O O Hf O O O O Hf O O Y Y O Tl O Tl Tl Y O O O Tl O O Y O", "tags": "0111101110000010111110111110000101101110001000100110001101101110110101012112212111112221121122221122211112222121211112222211211211111122112222221111111111111111", "positions_angstrom": [[4.499, 5.243, 8.091], [1.802, 2.939, 10.025], [5.123, 3.714, 11.914], [6.719, 7.14, 13.026], [3.879, 8.58, 12.226], [5.368, 9.921, 7.92], [8.24, 5.11, 14.026], [9.036, 10.484, 10.134], [8.96, 8.693, 12.181], [0.792, 3.009, 8.741], [7.914, 2.068, 6.467], [8.447, 5.785, 8.6], [2.76, 0.124, 5.726], [0.438, 2.083, 5.956], [8.569, 6.528, 10.071], [2.792, 8.955, 5.313], [0.647, 7.541, 12.705], [7.959, 8.079, 9.941], [-0.013, 7.324, 15.8], [7.991, 5.644, 11.273], [0.272, 10.118, 13.455], [0.823, 3.657, 5.572], [3.577, 8.151, 10.736], [5.784, 1.179, 9.855], [9.638, 7.146, 17.186], [7.858, 2.154, 10.958], [2.303, 4.164, 11.012], [3.788, 9.513, 8.114], [1.086, 4.467, 8.022], [6.609, 2.054, 5.462], [2.963, 7.455, 6.144], [4.676, 7.06, 10.121], [4.731, 3.863, 5.836], [5.531, 2.136, 12.149], [4.471, 5.516, 9.666], [4.02, 1.155, 5.308], [0.905, 6.719, 11.353], [1.243, 8.302, 16.034], [6.046, 4.566, 12.917], [8.201, 5.135, 7.143], [9.337, 1.757, 5.714], [6.716, 5.608, 6.574], [10.387, 1.536, 11.757], [8.079, 3.522, 7.171], [2.84, 0.066, 7.346], [6.01, 0.874, 8.336], [2.078, 7.512, 10.572], [5.057, 2.26, 5.994], [9.622, 5.495, 6.373], [9.323, 1.611, 10.585], [6.563, 1.242, 11.277], [3.342, 8.028, 7.621], [1.396, 0.926, 5.266], [5.08, 5.308, 6.562], [9.911, 1.089, 13.344], [7.349, 5.696, 12.826], [7.493, 1.018, 7.657], [5.38, 4.402, 10.438], [2.953, 5.168, 9.97], [1.676, 6.366, 6.161], [10.175, 6.783, 10.264], [8.136, 9.346, 11.012], [9.855, 2.623, 9.426], [4.261, 6.503, 5.763], [3.515, 9.455, 9.709], [8.359, 0.82, 13.368], [0.707, 5.04, 6.51], [10.1, 8.646, 13.326], [0.707, 1.94, 7.538], [1.177, 5.124, 11.698], [5.08, 1.998, 7.607], [6.805, 10.133, 11.495], [8.342, 4.202, 21.964], [4.898, 9.732, 19.726], [4.851, 7.056, 19.526], [3.09, 1.615, 23.07], [6.59, 1.616, 23.072], [4.811, 1.773, 19.673], [4.84, 5.564, 23.445], [1.522, 8.614, 18.018], [1.399, 9.709, 19.826], [6.768, 9.852, 17.811], [8.432, 7.011, 19.57], [8.314, 8.503, 18.207], [-0.414, 8.338, 21.688], [8.343, 2.76, 23.494], [3.09, 8.337, 21.685], [8.102, 3.328, 16.088], [4.575, 6.044, 14.946], [3.094, 5.616, 21.486], [8.311, 4.47, 19.758], [4.65, 3.473, 16.071], [6.585, 8.336, 21.687], [8.335, 9.45, 21.972], [6.588, 5.618, 21.486], [8.336, 0.316, 23.444], [1.242, 4.474, 19.82], [-0.438, 5.779, 19.337], [4.838, 9.454, 21.974], [6.595, 3.087, 21.678], [1.339, 2.757, 23.488], [-0.395, 0.591, 19.367], [6.522, 2.063, 17.885], [4.808, 3.215, 18.181], [1.227, 6.99, 19.243], [-0.409, 5.618, 21.485], [4.843, 4.204, 21.963], [4.839, 0.319, 23.451], [-0.413, 6.861, 23.074], [8.347, 1.695, 19.597], [3.089, 6.862, 23.074], [3.124, 9.796, 17.852], [8.334, 8.006, 23.499], [4.866, 4.525, 19.821], [8.319, 3.141, 18.122], [6.654, 7.323, 17.775], [6.572, 5.941, 19.346], [-0.411, 1.614, 23.068], [1.338, 5.562, 23.441], [3.093, 3.086, 21.676], [1.339, 0.315, 23.441], [-0.414, 0.367, 21.485], [8.327, 9.694, 19.862], [6.566, 0.632, 19.395], [6.585, 6.861, 23.076], [3.192, 7.192, 17.622], [1.295, 3.177, 18.164], [1.338, 9.449, 21.969], [4.938, 8.544, 17.872], [3.136, 5.995, 19.411], [3.07, 4.587, 18.013], [-0.416, 2.006, 17.813], [1.34, 1.713, 19.621], [-0.436, 4.51, 17.761], [3.096, 0.367, 21.487], [1.338, 8.005, 23.497], [3.116, 0.62, 19.4], [6.486, 4.638, 17.781], [6.586, 0.367, 21.488], [-0.409, 3.087, 21.674], [4.836, 8.008, 23.503], [1.342, 4.201, 21.963], [8.339, 5.564, 23.443], [4.841, 2.762, 23.489], [2.809, 5.458, 16.028], [5.008, 7.925, 14.082], [3.465, 3.698, 12.073], [10.503, 9.04, 8.484], [-0.386, 9.613, 17.951], [2.642, 0.528, 12.463], [6.647, 0.756, 15.451], [6.369, 4.629, 15.544], [5.034, 8.907, 15.914], [3.082, 2.028, 17.838], [0.624, 5.938, 15.266], [2.998, 1.74, 15.425], [9.499, 8.055, 14.694], [0.116, 2.204, 14.22], [-0.493, 3.982, 15.286], [1.558, 3.562, 16.123]]}, "run_times": ["melt and quench of 2 cells with the learned potential PET-MAD, 64 runs (160 atoms): 2,143 to 5,660 s each on 4 vCPUs (AMD EPYC, Intel Xeon).", "r²SCAN relaxation, 124 runs (160 atoms): 97 to 1,588 s each on 16 vCPUs (AMD EPYC, Intel Xeon).", "HSE06 single point, 4 runs (160 atoms): 531 to 1,010 s each on 16 vCPUs (AMD EPYC, Intel Xeon)."]}